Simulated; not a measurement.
{"formula": "LiSbBr4", "space_group": "P2/m", "property": "Mössbauer parameters", "of": {"nucleus": "121Sb"}, "method": {"name": "r²SCAN+rVV10", "program": "dft", "known_error": "In our tests its isomer shifts missed 16 measured ones by 0.5 mm/s on average, and its quadrupole couplings missed 83 measured ones of various elements, three of them Sb's, by 10% in the median."}, "notes": ["The parameters are for atoms at rest. Velocities are for the γ ray of 37.13 keV. The coupling is eQVzz, for the ground level's tabulated quadrupole moment Q of −543 mb (Stone, IAEA, INDC(NDS)-0833, 2021).", "The isomer shift is against InSb, from the density at the nucleus by a straight line that is fitted to the measured shifts of 16 sites. In our tests that line put InSb itself at +0.47 mm/s, and not at zero. How well it ranks similar crystals hasn't been tested.", "Spin–orbit coupling is left out, which can move the gradients at and beside Sb. In our tests it moved some heavy elements' by next to nothing, and Bi's in Bi₂Se₃ by over half.", "The remaining notes are on the crystal's structure and ground state.", "The gap of a halide in r²SCAN+rVV10 is typically 25 to 35% too narrow, by our tests."], "values": {"sites": {"Sb": {"isomer_shift_mm_per_s": -9.82, "quadrupole_coupling_mm_per_s": 4.66, "Vzz_1e21_V_per_m2": -10.6, "asymmetry": 0.15, "Vzz_axis": "towards a neighbouring Br"}}}, "structure": {"cell": {"a": 6.872, "b": 3.995, "c": 6.686, "beta": 109.08}, "sites": [["Li", "1a", 0, 0, 0], ["Sb", "1e", 0.5, 0.5, 0], ["Br", "2m", 0.2475, 0, 0.7384], ["Br", "2n", 0.2364, 0.5, 0.2372]], "relaxed_in": "r²SCAN+rVV10", "starting_structure": "a calculated one from the Alexandria database"}, "ground_state": {"method": "r²SCAN+rVV10", "program": "dft", "energy_above_hull_meV_per_atom": 27, "magnetic_order": "none"}, "notes_on_the_results": {"notes": ["By Löwdin's projections, Sb's valence shell holds 1.98 s and 2.13 p electrons, of which the p orbital along the axis of Vzz holds 0.75 electrons, and the two across it 0.69 each on average. These counts move charge from anions to cations, so they compare only between sites with like neighbours, and to about 0.03 electron. In our tests an imbalance of under 0.2 electron followed the gradient poorly. In a few test crystals an s electron was worth about −19 mm/s of shift, and a p electron +1."]}, "run_times": {"this_property": ["r²SCAN+rVV10 single point with electric field gradients (6 atoms, 240 k-points): 22 s on 4 vCPUs (Intel Xeon).", "r²SCAN+rVV10 single point (6 atoms, 240 k-points): 18 s on 4 vCPUs (Intel Xeon).", "Together these used 2.7 vCPU-minutes."]}}